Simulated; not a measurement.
{"formula": "PbSO4", "space_group": "Pnma", "property": "relaxed structure and ground state", "method": {"name": "r²SCAN", "program": "dft", "spin_orbit_shift_from": {"band gap": "r²SCAN+SOC", "formation energy": "r²SCAN+SOC"}, "in_general": "The crystal is relaxed with density functional theory in a plane-wave PAW code, using r²SCAN, a meta-GGA functional, with spin. DFT starts from a learned potential's guess (PET-MAD or PET-OMat) where that lies near the starting structure, and from the starting structure too where the guess goes far. A few collinear magnetic orders are tried wherever a moment survives, and the relaxation keeps the starting symmetry unless such an order lowers it. All this is at 0 K, for perfectly ordered crystals, without zero-point energy, spin–orbit coupling, a Hubbard U or long-range dispersion forces."}, "values": {"volume_Å3_per_atom": 13.33, "density_g_per_cm3": 6.3, "formation_energy_eV_per_atom": -1.587, "cohesive_energy_eV_per_atom": 4.44, "band_gap_eV": 4.69, "least_direct_gap_eV": 4.94, "formation_energy_with_spin_orbit_eV_per_atom": -1.522, "band_gap_with_spin_orbit_eV": 4.14, "magnetic_order": "none"}, "structure": {"cell": {"a": 8.455, "b": 5.417, "c": 6.983}, "sites": [["Pb", "4c", 0.1914, 0.25, 0.1696], ["S", "4c", 0.065, 0.25, 0.6822], ["O", "4c", 0.1958, 0.25, 0.5408], ["O", "4c", 0.4087, 0.25, 0.9082], ["O", "8d", 0.0815, 0.0264, 0.8059]], "relaxed_in": "r²SCAN", "starting_structure": "a measured one from the Crystallography Open Database", "before_relaxation": {"space_group": "Pnma", "cell": {"a": 8.48, "b": 5.398, "c": 6.958}, "sites": [["Pb", "4c", 0.1878, 0.25, 0.1672], ["S", "4c", 0.0638, 0.25, 0.6837], ["O", "4c", 0.1928, 0.25, 0.5474], ["O", "4c", 0.4079, 0.25, 0.9047], ["O", "8d", 0.0809, 0.0253, 0.809]]}}, "measured": ["Measured at an unlisted temperature: a = 8.480 Å, b = 5.398 Å and c = 6.958 Å (Antao, American Mineralogist, 2012; COD 9015524). The relaxed volume is 0.4% larger. In the measured cell, the relaxed fractional coordinates put every atom within 0.06 Å of its measured place."], "notes_on_the_results": {"notes": ["Relaxed PbSO₄: space group Pnma, 24 atoms in the primitive cell, 13.33 Å³ per atom, 6.30 g/cm³", "Neighbours: Pb has 10 O at 2.59 to 3.01 Å [2 more O at 3.29 Å]. S has 4 O (1 at 1.46, 1 at 1.48 and 2 at 1.49 Å). O1 has 1 S at 1.48 Å and 3 Pb (1 at 2.59 and 2 at 3.01 Å). O2 has 1 S at 1.46 Å and 1 Pb at 2.59 Å (S–O–Pb 161°). O3 has 1 S at 1.49 Å and 3 Pb (1 at 2.61, 1 at 2.76 and 1 at 2.96 Å).", "Formation energy: −1.587 eV per atom, from fcc Pb (space group Fm-3m), orthorhombic S₈ (space group Fddd) and O₂ molecules.", "Magnetism: no moments survive from a start with parallel spins.", "Band gap (r²SCAN): 4.69 eV, indirect, from a point near k = (0, 0.22, 0) to the zone-boundary point k = (0, 0.5, 0.5). The least direct gap is 4.94 eV, at the zone-boundary point k = (0, 0.5, 0.5). Here k is in the reciprocal axes of the conventional cell.", "Band gap in r²SCAN, with spin–orbit coupling: 4.14 eV, against 4.69 eV without it. With it the least direct gap is 4.37 eV.", "In r²SCAN the coupling raises the formation energy by 0.065 eV per atom, to −1.522."]}, "run_times": {"this_calculation": ["r²SCAN single point, 2 runs (24 atoms): 6 s (24 k-points) and 35 s (36 k-points, spin-polarised) on 4 vCPUs (AMD EPYC).", "r²SCAN relaxation, 2 runs (24 atoms): 10 s (120 k-points, 2 steps) and 30 s (36 k-points, 10 steps) on 16 vCPUs (AMD EPYC).", "r²SCAN single point with band energies, 2 runs (24 atoms, 36 k-points): 5 s (bands at 24 k-points) and 10 s (bands at 57 k-points) on 16 vCPUs (AMD EPYC).", "r²SCAN+SOC single point with band energies, 2 runs (24 atoms, 24 k-points): 35 s (bands at 13 k-points) and 11 min (with a search for the band edges over many further k-points) on 16 vCPUs.", "Together these used 3.5 vCPU-hours."]}}